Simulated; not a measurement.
{"formula": "Nd3FeGaSe7", "space_group": "P6_3", "property": "relaxed structure and formation energy", "method": {"name": "r²SCAN", "program": "our DFT code", "known_error": "On compounds of trivalent lanthanides with 4f in the core in our tests, it missed measured volumes by 1.5% and five formation enthalpies by 0.1 eV per atom on average. Its competing phases and elements may have used any of our builds. Put on one zero, their energies agreed within 0.13 meV per atom in nine of ten, but about one magnetic run in fifty ended in another state."}, "notes": ["A learned potential took the relaxation's first steps, and DFT finished it. No distortion of lower symmetry was looked for, except any that an order of spins or orbitals brings, so the crystal may be unstable against one.", "The hull is built from a list of measured and predicted phases of these elements, in the same method. Most of those were relaxed by a learned potential and then loosely by DFT, which in a few left the potential's cell as it was.", "A label such as Se1 counts that element's sites, in the structure's order.", "Our list of phases has no other structure of this formula, so none was compared.", "Nd is calculated as trivalent, with its 4f electrons held in the core, so their moment and levels are left out. Its PAW file is pslibrary's, regenerated with an added f projector that was set by agreement with VASP.", "Holding 4f in the core leaves false steps in formation energy from one lanthanide to the next. The energy above the hull mostly cancels these steps. A frozen 4f shell overstates the lanthanides' contraction. In our r²SCAN tests against measured cells, insulators' volumes were typically 2% too large with Pr or Nd and 1 to 2% too small with Dy to Tm, against 0.5% too large with Y, La or Lu.", "r²SCAN can choose the wrong magnetic order, or give one to a crystal that really has none."], "caution": "Some of these results are doubtful; see the notes after them.", "values": {"formation_energy_eV_per_atom": -1.594, "energy_above_hull_meV_per_atom": 4, "band_gap_eV": 0.75, "gap_is_direct": false, "least_direct_gap_eV": 0.89, "density_g_per_cm3": 6.16, "volume_Å3_per_atom": 24.97, "magnetic_order_without_4f_moments": "antiferromagnetic", "kind_of_order_is_decided_in_this_method": false, "net_moment_without_4f_moments_μB_per_formula_unit": 0.0, "dimensions_of_bonding": 3, "is_polar": true, "nearest_neighbours_Å": {"Ga–Se": 2.38, "Fe–Se": 2.63, "Nd–Se": 2.96}, "neighbours": {"Nd": "7 Se at 2.96 to 3.25 Å [2 more Se at 3.97 to 4.07 Å]", "Fe": "6 Se (3 at 2.63 and 3 at 2.71 Å) [FeSe₆ octahedron, angles 85 to 93°]", "Ga": "4 Se (1 at 2.38 and 3 at 2.40 Å) [GaSe₄ tetrahedron, angles 105 to 113°]", "Se1": "1 Ga at 2.38 Å and 3 Nd at 2.96 Å", "Se2": "1 Ga at 2.40 Å and 3 Nd (1 at 2.98, 1 at 3.04 and 1 at 3.25 Å)", "Se3": "2 Fe at 2.63 and 2.71 Å and 3 Nd (1 at 2.97 and 2 at 3.02 Å)"}, "shortest_distances_of_other_pairs_Å": {"Fe–Fe": 3.25, "Nd–Fe": 3.57, "Nd–Ga": 3.77}, "lowest_mixture_of_other_formulas": [{"formula": "Nd2Se3", "space_group": "Pnma", "share_of_atoms": 0.625, "formation_energy_eV_per_atom": -2.213, "structure_is_by_analogy": true}, {"formula": "Ga2Se3", "space_group": "Cc", "share_of_atoms": 0.208, "formation_energy_eV_per_atom": -0.704, "structure_is_from": "the Materials Project"}, {"formula": "FeSe", "space_group": "P4/nmm", "share_of_atoms": 0.167, "formation_energy_eV_per_atom": -0.411, "structure_is_from": "the Materials Project"}], "energy_above_that_mixture_meV_per_atom": 4}, "measured": ["Measured at an unlisted temperature: a = 10.245 Å and c = 6.408 Å (Yin et al., Journal of Solid State Chemistry, 2013; COD 1562650). The relaxed volume is 2.9% larger. In the measured cell, the relaxed fractional coordinates put every atom within 0.07 Å of its measured place.", "Measured: volume 24.27 Å³/atom (293 K, diffraction)."], "structure": {"cell": {"a": 10.313, "c": 6.507}, "sites": [["Nd", "6c", 0.158, 0.3762, 0], ["Fe", "2a", 0, 0, 0.319], ["Ga", "2b", "1/3", "2/3", 0.4186], ["Se", "2b", "1/3", "2/3", 0.7847], ["Se", "6c", 0.088, 0.5654, 0.2718], ["Se", "6c", 0.1019, 0.2365, 0.5787]], "relaxed_in": "r²SCAN", "before_relaxation": {"source": "a measured one from the Crystallography Open Database", "space_group": "P6_3", "cell": {"a": 10.245, "c": 6.408}, "sites": [["Nd", "6c", 0.1574, 0.3757, 0], ["Fe", "2a", 0, 0, 0.3092], ["Ga", "2b", "1/3", "2/3", 0.4177], ["Se", "2b", "1/3", "2/3", 0.7874], ["Se", "6c", 0.0859, 0.5643, 0.271], ["Se", "6c", 0.1033, 0.2403, 0.5669]]}}, "notes_on_the_results": {"notes": ["Through its 7 Se, Nd shares a face with 1 Fe, edges with 4 Nd, 1 Fe and 1 Ga, and corners with 6 Nd, 1 Fe and 2 Ga. Through its 6 Se, Fe shares faces with 3 Nd and 2 Fe, edges with 3 Nd, and corners with 3 Nd. Through its 4 Se, Ga shares edges with 3 Nd, and corners with 6 Nd.", "The formation energy is relative to double hcp Nd, ferromagnetic bcc Fe, α-Ga and trigonal Se.", "The relaxed crystal is itself among the listed phases, and the Materials Project or the COD lists a sample in its space group.", "The magnetic order is undecided, since the states that were compared may fill their orbitals differently.", "A distortion to a lower symmetry strains the crystal by up to 0.5% and shifts atoms by up to 0.04 Å, which is averaged out in the structure that is given. Before that averaging, Fe has 6 Se at 2.62 to 2.72 Å.", "The band gap is indirect, from M to a point near k = (0.31, 0.29, 0.47). The least direct gap lies at M. Here k is in the reciprocal axes of the conventional cell.", "Without a U, the gap in r²SCAN of a compound with moments on an open d shell can be several times too narrow."]}, "run_times": {"relaxation_and_ground_state": ["The learned potential PET-OMat, first guess at the structure, which DFT may not use (24 atoms): 10 s on 4 vCPUs (AMD EPYC).", "Our DFT code, r²SCAN single point, 6 runs (spin-polarised): from 37 s (24 atoms, 45 k-points, light settings) to 2.4 min (24 atoms, 200 k-points) on 16 vCPUs (AMD EPYC), summing to 7.9 min.", "Our DFT code, r²SCAN relaxation (24 atoms, 96 k-points, spin-polarised, 8 steps): 15 min on 16 vCPUs (AMD EPYC).", "Our DFT code, r²SCAN single point, 16 runs: from 15 s (24 atoms, 96 k-points, light settings) to 5.0 min (48 atoms, 48 k-points, spin-polarised, light settings) on 16 vCPUs (AMD EPYC), summing to 33 min.", "Our DFT code, r²SCAN relaxation, 4 runs (spin-polarised): from 2.0 min (48 atoms, 18 k-points, 6 steps) to 4.8 min (48 atoms, 18 k-points, 9 steps) on 16 vCPUs (AMD EPYC), summing to 12 min.", "Our DFT code, r²SCAN single point with band energies, 2 runs (24 atoms, 72 k-points, spin-polarised): 2.8 min (bands at 30 k-points) and 3.7 min (bands at 101 k-points) on 16 vCPUs (AMD EPYC).", "Together these used 20 vCPU-hours."]}}